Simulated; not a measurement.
{"formula": "CuAuO2", "space_group": "C2/m", "property": "band gap", "method": {"name": "HSE06, without phonons or spin–orbit coupling", "program": "dft", "known_error": "In our tests HSE06 left no gap in two magnets that are measured to have one of about 1 eV or more."}, "notes": ["The calculation keeps the crystal's symmetry, so it could miss a gap that needs orbitals or charges to order, or atoms to pair.", "The remaining notes are on the crystal's structure and ground state.", "r²SCAN binds monovalent Cu in oxides too weakly against divalent Cu and the metal, by about 0.1 eV for each Cu atom in our test against measurement. So it makes Cu₂O unstable against CuO and Cu, though the real one is stable.", "Without a U, r²SCAN can turn an insulating oxide or halide with moments into a metal.", "r²SCAN can give a metal moments that are too large, or that the real one lacks, and can choose the wrong order."], "caution": "The crystal's structure or ground state is in some doubt; see the notes after the results.", "values": {"band_gap_eV": 0.0, "sizes_of_the_largest_moments_within_atomic_spheres_μB": {"Cu": 0.38}}, "structure": {"cell": {"a": 6.045, "b": 2.787, "c": 6.08, "beta": 97.59}, "sites": [["Cu", "2a", 0, 0, 0], ["Au", "2d", 0, 0.5, 0.5], ["O", "4i", 0.4102, 0, 0.1716]], "relaxed_in": "r²SCAN", "starting_structure": "a calculated one from the Materials Project"}, "ground_state": {"method": "r²SCAN", "program": "dft", "energy_above_hull_meV_per_atom": 24, "band_gap_eV": 0.0, "band_gap_with_spin_orbit_eV": 0.0, "magnetic_order": "ferromagnetic", "kind_of_order_is_decided_in_this_method": false}, "notes_on_the_results": {"notes": ["Neither spin has a gap at the Fermi level in HSE06.", "The remaining notes are on the crystal's structure and ground state.", "The crystal lies 24 meV per atom above another structure of this formula, one built by analogy with a form of AgCuO₂, in space group P6_3/mmc.", "The magnetic order is undecided, since the lowest states are too close to rank with confidence."]}, "run_times": {"this_property": ["HSE06 single point with band energies, 2 runs (4 atoms, 300 k-points, bands at 11 k-points, spin-polarised): 17 to 21 s each on 16 vCPUs (AMD EPYC).", "PBEsol+U single point, 2 runs (4 atoms, 60 k-points, spin-polarised): 5 s each on 4 vCPUs (AMD EPYC).", "PBEsol+U search for the lowest filling of the orbitals (4 atoms, 60 k-points, spin-polarised, light settings): 3 s on 4 vCPUs (AMD EPYC).", "Together these used 11 vCPU-minutes."]}}